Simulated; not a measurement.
{"material": "amorphous Si₉₁Ti₉ oxide", "nominal_atomic_percent": {"O": 66.67, "Si": 30.33, "Ti": 3.0}, "how_its_cells_were_made": "The learned potential PET-MAD-S 1.6 cooled 6 melts of about 99 atoms (starting temperature 4100 to 4400 K) at 91 to 98 K/ps, with its pressure corrected to DFT's, to 45% of their starting temperature, and then to 300 K in a few ps. VASP, in r²SCAN+rVV10 without spin, then relaxed each glass's atoms and volume at 0 K. Springs kept the hot anions from pairing. So fast a quench leaves more disorder than a real glass has, and the composition may really crystallise or unmix.", "cell": "Number 4 of 6. One cell's values scatter about the glass's.", "atoms_in_the_cell": {"O": 66, "Si": 30, "Ti": 3}, "structure": {"method": "A learned potential's quench, last relaxed in r²SCAN+rVV10 by our DFT code.", "cubic_cell_side_angstrom": 11.295, "positions_angstrom": {"O": [[4.9, 9.39, 6.69], [9.69, 7.53, 10.67], [5.42, 9.28, 11.02], [3.85, 11.14, 0.79], [0.71, 3.65, 1.15], [11.19, 8.81, 5.99], [9.6, 10.78, 6.95], [3.03, 9.2, 8.67], [8.6, 5.22, 11.29], [10.05, 5.82, 2.64], [3.96, 10.53, 4.23], [4.39, 8.95, 2.14], [9.15, 5.82, 8.24], [6.77, 10.42, 4.33], [1.14, 6.22, 1.46], [0.97, 3.66, 4.39], [10.92, 10.77, 1.43], [6.59, 3.53, 10.69], [1.86, 3.27, 9.08], [0.15, 6.74, 8.73], [6.71, 4.86, 8.41], [2.71, 4.7, 11.19], [0.74, 8.86, 10.09], [9.1, 0.41, 9.62], [0.09, 4.38, 7.57], [5.16, 6.51, 4.85], [3.17, 8.04, 4.33], [6.15, 2.35, 8.28], [5.24, 7.86, 8.82], [10.9, 1.97, 8.47], [10.75, 10.11, 3.74], [10.93, 1.71, 11.04], [8.2, 7.26, 1.61], [10.53, 1.93, 2.42], [2.02, 11.16, 10.21], [10.62, 6.35, 6.14], [8.52, 9.74, 2.35], [10.02, 8.91, 8.44], [6.99, 11.28, 7.62], [2.79, 4.54, 2.56], [0.55, 7.18, 3.96], [6.99, 7.14, 10.63], [1.41, 2.25, 6.66], [8.73, 3.17, 3.98], [9.31, 7.7, 4.24], [7.3, 6.32, 6.33], [8.39, 2.99, 1.3], [7.42, 1.85, 5.9], [3.5, 7.24, 6.87], [0.83, 10.38, 7.93], [7.46, 9.29, 9.31], [7.45, 5.99, 3.66], [6.24, 10.81, 1.74], [1.98, 9.8, 2.72], [8.56, 4.05, 6.52], [10.71, 8.21, 1.83], [9.0, 3.04, 9.97], [3.26, 2.11, 10.91], [1.58, 1.13, 1.34], [3.18, 2.88, 4.7], [8.09, 0.94, 2.91], [1.28, 0.93, 4.34], [5.05, 0.93, 6.24], [6.44, 4.15, 5.06], [2.77, 5.53, 5.05], [4.39, 3.95, 9.35]], "Si": [[0.76, 2.97, 7.94], [7.39, 10.78, 2.87], [2.48, 4.26, 4.13], [8.93, 2.27, 2.65], [7.81, 3.28, 5.31], [3.65, 6.85, 5.3], [2.68, 0.7, 0.13], [7.9, 5.26, 7.4], [10.68, 5.8, 7.65], [8.39, 6.81, 0.06], [10.78, 7.97, 9.57], [3.37, 9.3, 3.36], [5.96, 3.67, 9.19], [8.73, 6.71, 3.04], [1.68, 9.89, 9.24], [1.86, 4.78, 1.26], [3.05, 3.51, 10.12], [0.24, 2.12, 1.15], [9.97, 1.77, 9.76], [1.66, 2.3, 5.07], [6.56, 5.77, 4.98], [4.15, 8.44, 7.77], [10.8, 9.77, 7.22], [8.13, 3.7, 11.17], [0.03, 6.85, 2.45], [5.0, 10.03, 1.08], [6.39, 1.36, 7.04], [10.73, 7.56, 5.08], [6.27, 8.41, 9.94], [10.13, 9.66, 2.29]], "Ti": [[5.28, 10.62, 5.42], [8.43, 10.54, 8.41], [0.76, 11.1, 2.97]]}}, "density": {"method": "The volume that VASP's r²SCAN+rVV10 gave after the learned potential's quench.", "known_error": "It was 4% from the measured density (root mean square) in 45 oxide glasses and dense films.", "g_per_cm3": 2.35}, "thermal_conductivity": {"method": "Calculated by the harmonic theory of Allen and Feldman, in r²SCAN+rVV10 without spin, by our plane-wave PAW DFT code. That relaxed the cell's atoms again at its volume, to 0.003 eV/Å, and found its force constants by perturbation theory, at 500 eV and Γ. They were interpolated to 4×4×4 wavevectors, with the long-ranged forces of the Born charges. A mode's diffusivity sums its couplings to the others by the heat flux, and we gave that sum's delta function a Gaussian's standard deviation of 1.5 meV, which is four spacings of the lower half of the modes. The modes have Bose–Einstein statistics, and the structure is frozen at every temperature. Anharmonicity, the long free paths of sound waves, any electrons' heat and a film's interfaces are left out.", "known_error": "It usually reads low, and it failed its check on films. For about 55 bulk oxide glasses at room temperature, it gave a median 0.8 of the measured value, and 0.65 to 1.1 for eight in ten. About a quarter of those were measured as diffusivities, which we multiplied by our own heat capacities. For 19 oxide and nitride films the median was 0.8 too, but that range was 0.5 to 1.6, and it predicted the changes between one laboratory's films no better than assuming none. In–Zn and In–Ga–Zn oxides read 0.45 to 0.75, and no oxide of Hf or Zr could be checked. Other temperatures are nearly unchecked, and the cold values can be much lower still, as Si₃N₄'s was at 100 K.", "at_300_k_w_per_m_k": 0.938, "along_x_y_and_z_at_300_k_w_per_m_k": [0.917, 0.9, 0.996], "by_temperature_w_per_m_k": {"100 K": 0.477, "150 K": 0.657, "200 K": 0.781, "250 K": 0.87, "300 K": 0.938, "400 K": 1.03, "500 K": 1.09, "600 K": 1.13}}, "dielectric_response": {"method": "Perturbation theory in r²SCAN+rVV10 by our DFT code, on a shifted 2×2×2 mesh, with the ions' part from the harmonic modes at Γ. One soft mode can dominate that part in a cell.", "known_error": "These weren't themselves checked against measurements. In 356 oxide cells both constants were a median 2% above those of a method in VASP, whose static constant erred by about 25% against measured oxides. That one was 1.6 to 1.8 times too high for five of nine films with much La or Zr, and only 0.4 to 0.6 of the four highest measured constants, those of Nb₂O₅, SrTa₂O₆, LaLuO₃ and a bismuth borate.", "electronic_dielectric_constant": 2.32, "static_dielectric_constant": 4.35, "mean_born_charges_e": {"O": -1.68, "Si": 3.32, "Ti": 3.72}}, "run_times": ["r²SCAN+rVV10 relaxation, perturbation theory with a field and Allen–Feldman sums in our DFT code (99 atoms): 366 s on 16 vCPUs (AMD EPYC)."]}